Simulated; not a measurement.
{"fragment": "SiH4", "formula": "SiH4", "covered_by": "F*, 12 in the cell, or 11.8 a nm²", "face": "Ru(0001)", "about": "Part of a network of reactions for the thermal atomic layer deposition of Ru on itself. The slab was cut from the crystal at rev-vdW-DF2's lattice (a = 2.711, c = 4.276 Å), and is 6.4 Å thick, with its lowest 50% of atoms held. In rev-vdW-DF2's tests of this slab with Cl, CO and an adatom, a finer k-mesh than the energies' moved an energy of adsorption by up to 0.01 eV (0.5%), a wider cell (where the site was the same) by 0.01 eV (0.6%), and more held layers by 0.07 eV (3.3%), where the percentages are of those energies' mean size.", "method": "Plane-wave PAW DFT in our DFT code. rev-vdW-DF2 made the structures and vibrations, from starts that learned potentials proposed, and r²SCAN+rVV10, optB88-vdW and RPBE are single points on those structures. optB88-vdW is close kin to rev-vdW-DF2, so their agreement shows little. RPBE has no dispersion, so it binds large fragments too weakly, to the slab and to each other. A star marks what is adsorbed. Energies are electronic, with no zero-point energy unless they say so. PET-MAD ran with D3 dispersion. The slab is Ru64, with its lowest 32 atoms held, in a cell of 1.02 nm² by 25 Å, with a dipole correction. Its k-mesh is 2×2 shifted for structures and 3×3 shifted for energies, which are extrapolated from a Gaussian smearing of 0.2 eV. Each energy had a search for lower electronic states. rev-vdW-DF2's also tested for a magnet, and the other methods have spin only where it found one. In a bond or a structure the slab's atoms are marked (s) and the layer's (l), and z is from the slab's highest atom under the layer alone. Atoms count as bonded within 1.22 times the sum of their covalent radii plus 0.1 Å, and hollows of different stacking aren't told apart. Wavenumbers are with the slab held still, so by the reduced mass the stretch of a bond to one of its atoms is too low, by up to about half where that atom is much the lighter. The layer is held still too, so the stretch of a heavy atom's bond to one of its light atoms can be several times too low. The layer's copies are spectators, and whatever the equation names is added to them. Every structure has that same count, which stay whole on the slab but are arranged anew, and its energy is taken against the layer alone, as its own search arranged it, which needn't be the lowest way. What is added can squeeze the spectators into the rest of a small cell, which can cost more than on a wide face at this coverage. Only a metal atom that is added, bare or in a complex, may bond to spectators, and not if one of its ligands is their like. Any other bond to one counts as another species, and so as another step. Whether such a layer would form, or last at a process's temperature, isn't tested here.", "the_layer_alone_in_rev-vdW-DF2": {"copies_by_their_bonds": {"F to 3 Ru": 8, "F to 1 Ru": 4}}, "known_errors": ["Against 9 binding energies of H, O and small molecules on Ru, Rh and Ir, derived from measurements, the mean absolute error was 0.33 eV (29% of the mean size) in rev-vdW-DF2, 0.49 (43%) in r²SCAN+rVV10, 0.33 (29%) in optB88-vdW and 0.29 (25%) in RPBE. In rev-vdW-DF2, all of them were too strong. RPBE's error is mostly that of NH₃ and two alkanes, which it binds too weakly or not at all. In rev-vdW-DF2, 7 differences between them of over 0.2 eV (0.61 on average) were 25% off, and 100% had the right sign. So rev-vdW-DF2 missed our pass mark (0.2 eV and 25%, with differences under 50% off and 85% right in sign). Trends between faces are barely tested. No measured case had a halogen, a precursor or a large ligand, or was on Mo or a compound.", "That check is of clean faces. Among spectators only two values were checked, water's binding among O on Ru and CO's barrier to burning among O on Rh (with 0.44 of a layer, against the measured 0.5), and the mean absolute error was 0.18 eV (20% of the mean size) in rev-vdW-DF2, 0.33 (37%) in r²SCAN+rVV10, 0.18 (21%) in optB88-vdW and 0.27 (30%) in RPBE. These are too few for a pass.", "A lower arrangement may exist. A fragment that is no step's reactant has seldom had such a start.", "Of 161 random states and tops on covered faces, a search twice as long from another seed found one lower by over 0.1 eV for 29 (18%), by 1.12 eV at most, and only a higher one for 25. It found one for 1 of the 2 that had none.", "In 14 random cases with no spin in the narrower cells, VASP's r²SCAN+rVV10 gave the saddles' heights over their two ends within 0.008 eV of this program's on average (1.0% of their mean size), and 0.04 eV at worst."], "search": "The learned potential PET-MAD relaxed 56 starts, and then 32 changes to the lowest. The starts brought the free molecule down onto the layer or into a hole in it, so a lower form may lie behind a barrier. Some were set aside, as it bonded to a spectator (2 starts); it broke up (1 start). Another learned potential relaxed the lowest again. DFT relaxed 4 of the proposed structures.", "reaction": "SiH4(g) → SiH4*", "its_energy_eV": {"covered": {"rev-vdW-DF2": -1.1, "r²SCAN+rVV10": -1.23, "optB88-vdW": -0.82, "RPBE": -0.01, "range": "1.22 eV, 154% of their mean size (0.41 eV without RPBE)", "signs": "too near zero to tell"}}, "in_rev-vdW-DF2": {"bonded": "Si to 3 Ru; H to 1 Ru (×3)", "bonds_to_the_slab_Å": {"Si1–Ru(s)": [2.43, 2.53, 2.56], "H2–Ru(s)": [1.71], "H3–Ru(s)": [1.77], "H4–Ru(s)": [1.76]}, "own_bonds_Å": {"Si1–H2": 1.71, "Si1–H3": 1.63, "Si1–H4": 1.62, "Si1–H5": 1.48}, "bader_charge_e": 0.48, "bader_charges_e": {"Si1": 2.22, "H2": -0.34, "H3": -0.44, "H4": -0.42, "H5": -0.53}, "work_function_eV": {"the_layer_alone": 7.5, "with_it": 7.28}, "wavenumbers_cm-1": "154 184 272 466 484 539 572 605 1112 1401 1417 1514 1539 1669 2201", "to_the_nearest_spectators_Å": ["H4–F(l) 2.17", "H3–F(l) 2.23", "H2–F(l) 2.42"], "structure_Å": "Si1 0.00 0.00 1.87; H2 1.39 -0.96 1.62; H3 -1.44 -0.74 1.70; H4 -0.19 1.60 1.65; H5 0.09 -0.01 3.35; Ru(s) -1.48 -0.77 -0.07; Ru(s) -0.16 1.57 -0.11; Ru(s) 1.22 -0.80 -0.07; F(l) -0.26 3.77 1.67; F(l) -3.35 -1.89 1.70; F(l) 3.79 -0.77 1.86"}, "notes": ["On the clean face it relaxed to SiH2* + 2 H*."], "run_times": ["a search for a fragment's layers with the learned potential PET-MAD (88 atoms): 1,569 s on 16 vCPUs (AMD EPYC).", "anneals by molecular dynamics, and relaxations with a learned potential, and not DFT (76 atoms): 120 s on one shared H100.", "relaxations with a learned potential, and not DFT, 2 runs (76 to 81 atoms): 2 s each on one shared H100.", "rev-vdW-DF2 relaxation of a slab in our DFT code, 8 runs (76 to 81 atoms): 44 to 149 s each on 16 vCPUs (AMD EPYC, Intel Xeon).", "rev-vdW-DF2 single point on a slab in our DFT code, with a search for lower electronic states, 6 runs (76 to 81 atoms): 32 to 426 s each on 16 vCPUs (AMD EPYC, Intel Xeon).", "a search for a fragment's poses with the learned potential PET-MAD (69 atoms): 114 s on 16 vCPUs (AMD EPYC).", "a search for a fragment's poses among spectators with the learned potential PET-MAD (81 atoms): 497 s on 16 vCPUs (AMD EPYC).", "r²SCAN+rVV10 single point on a slab in our DFT code, with a search for lower electronic states, 4 runs (76 to 81 atoms): 122 to 298 s each on 16 vCPUs (AMD EPYC, Intel Xeon).", "optB88-vdW single point on a slab in our DFT code, with a search for lower electronic states, 4 runs (76 to 81 atoms): 39 to 162 s each on 16 vCPUs (AMD EPYC, Intel Xeon).", "RPBE single point on a slab in our DFT code, with a search for lower electronic states, 4 runs (76 to 81 atoms): 33 to 54 s each on 16 vCPUs (AMD EPYC).", "rev-vdW-DF2 force constants of an adsorbate by finite differences in our DFT code (81 atoms): 554 s on 16 vCPUs (Intel Xeon).", "rev-vdW-DF2 relaxation with a molecule's height held in our DFT code, with the learned potential PET-MAD choosing the steps, 2 runs (81 atoms): 179 to 183 s each on 16 vCPUs (AMD EPYC, Intel Xeon)."]}